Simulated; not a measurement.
{"formula": "KNaNpO3", "space_group": "P2_1/m", "property": "band gap", "method": {"name": "HSE06, without phonons or spin–orbit coupling", "program": "dft", "known_error": "We have no test on such magnets, and in our tests on four magnetic dioxides of actinides HSE06 missed the measured gap by 0.3 eV on average."}, "notes": ["The least direct gap is taken within one spin.", "Spin–orbit coupling, which is left out, splits a partly filled f shell, and may change this gap markedly.", "Coordinates of k are in the reciprocal axes of the conventional cell.", "The remaining notes are on the crystal's structure and ground state.", "A partly filled 5f shell has several states in r²SCAN, and a calculation can end in one that is up to 0.1 eV per atom above the lowest, with another gap and another ranking of the magnetic orders.", "The ground state's moments on neptunium are the spins alone, without the orbital moments that spin–orbit coupling brings. The real moments on neptunium, and their order, may be quite different, or they may vanish.", "r²SCAN puts the filled 5f levels of neptunium too high and the empty ones too low, so the real gap may be much wider than r²SCAN's, as it was by 1.5 to 2 eV in our tests of three dioxides.", "r²SCAN can choose the wrong magnetic order, or give one to a crystal that really has none."], "caution": "The crystal's structure or ground state is in some doubt; see the notes after the results.", "structure": {"cell": {"a": 6.613, "b": 3.524, "c": 8.475, "beta": 91.19}, "sites": [["K", "2e", 0.0646, 0.25, 0.3245], ["Na", "2e", 0.7269, 0.25, 0.0114], ["Np", "2e", 0.4328, 0.25, 0.6797], ["O", "2e", 0.1757, 0.25, 0.815], ["O", "2e", 0.4287, 0.25, 0.187], ["O", "2e", 0.6808, 0.25, 0.4848]], "relaxed_in": "r²SCAN", "starting_structure": "a calculated one from the Alexandria database"}, "values": {"band_gap_eV": 2.94, "gap_type": "indirect, but nearly direct", "valence_top_at": "zone-boundary point k = (0, 0, 0.5)", "conduction_bottom_at": "zone-boundary point k = (0.5, 0, −0.5)", "least_direct_gap_eV": 2.96, "least_direct_gap_at": "zone-boundary point k = (0.5, 0, −0.5)", "band_gap_with_spin_orbit_eV": null}, "ground_state": {"method": "r²SCAN", "program": "dft", "energy_above_hull_meV_per_atom": null, "band_gap_eV": 1.07, "band_gap_with_spin_orbit_eV": 1.02, "magnetic_order": "ferromagnetic", "kind_of_order_is_decided_in_this_method": false}, "notes_on_the_results": {"notes": ["Both edges belong to the majority spin.", "HSE06 with spin–orbit coupling isn't set up here for magnets. The change that the coupling makes in r²SCAN would leave a gap of 2.89 eV, but what it does to this partly filled shell there needn't hold in HSE06.", "The remaining notes are on the crystal's structure and ground state.", "The magnetic order is undecided, since the lowest states are too close to rank with confidence.", "A run with spin–orbit coupling can settle in several states, so it was started both afresh and from the saved density of a run without the coupling. The start from the density gives the values with the coupling, since it ended 128 meV per Np atom below the fresh start, which had a gap of 0.95 eV. These starts can't rule out a still lower state. Each run that read the density was on the DFT code, and its time includes a repeat of the run that saved it."]}, "run_times": {"this_property": ["HSE06 single point with band energies, 2 runs (12 atoms, 36 k-points, bands at 6 k-points, spin-polarised): 8.7 to 9.5 min each on 16 vCPUs (Intel Xeon).", "PBEsol+U single point, 2 runs (12 atoms, 18 k-points, spin-polarised): 14 to 81 s each on 4 vCPUs (Intel Xeon).", "PBEsol+U search for the lowest filling of the orbitals (12 atoms, 18 k-points, spin-polarised, light settings): 4.2 min on 4 vCPUs (Intel Xeon).", "Together these used 5.2 vCPU-hours."]}}